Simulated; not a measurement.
{"formula": "TbYV2O8", "space_group": "I-4m2", "property": "electric field gradients and quadrupole couplings", "method": {"name": "r²SCAN", "program": "our DFT code", "known_error": "In our tests on 74 crystals, 83 quadrupole couplings of various elements lay typically 10% from the measured ones, and within 25% four times in five, though small ones can be far off."}, "notes": ["The gradients are for atoms at rest. Vzz is the tensor's principal value of largest size. A coupling is the size of eQVzz/h, for the isotope's tabulated quadrupole moment Q (Stone, IAEA, INDC(NDS)-0833, 2021). A site's number counts its element's sites in the structure's order.", "Any hyperfine field from the 4f moments of Tb is left out.", "The remaining notes are on the crystal's structure and ground state.", "Tb is calculated as trivalent, with its 4f electrons held in the core, so their moment and levels are left out. Its PAW file is pslibrary's, regenerated with an added f projector that was set by agreement with VASP.", "Tb's filled 4f level can really lie above the anions' bands, and narrow the gap greatly.", "The gap in r²SCAN is usually too narrow, unless a real 4f level lies inside it."], "values": {"sites": {"Tb": {"Vzz_1e21_V_per_m2": null}, "Y": {"Vzz_1e21_V_per_m2": 3.72, "asymmetry": 0.0}, "V1": {"Vzz_1e21_V_per_m2": -3.99, "asymmetry": 0.0, "Vzz_axis": "along c", "isotope": "51V", "quadrupole_coupling_size_MHz": 5.02, "highest_NQR_line_MHz": 1.08}, "V2": {"Vzz_1e21_V_per_m2": -4.22, "asymmetry": 0.0, "Vzz_axis": "along c", "isotope": "51V", "quadrupole_coupling_size_MHz": 5.3, "highest_NQR_line_MHz": 1.14}, "O1": {"Vzz_1e21_V_per_m2": 1.97, "asymmetry": 0.71, "isotope": "17O", "quadrupole_coupling_size_MHz": 1.22, "highest_NQR_line_MHz": 0.339}, "O2": {"Vzz_1e21_V_per_m2": 1.92, "asymmetry": 0.72, "isotope": "17O", "quadrupole_coupling_size_MHz": 1.19, "highest_NQR_line_MHz": 0.33}}}, "structure": {"cell": {"a": 7.144, "c": 6.287}, "sites": [["Tb", "2a", 0, 0, 0], ["Y", "2c", 0, 0.5, 0.25], ["V", "2b", 0, 0, 0.5], ["V", "2d", 0, 0.5, 0.75], ["O", "8i", 0.1839, 0, 0.6733], ["O", "8i", 0.3166, 0, 0.0762]], "relaxed_in": "r²SCAN", "starting_structure": "a guess, made by putting other elements into another crystal's structure, and relaxing or resizing it with learned potentials"}, "ground_state": {"method": "r²SCAN", "program": "our DFT code", "energy_above_hull_meV_per_atom": 0, "magnetic_order_without_4f_moments": "none"}, "notes_on_the_results": {"notes": ["In 10²¹ V/m², Vzz comes out as +7.94 (asymmetry 0.00) at Tb. That isn't given as a value, since the 4f electrons are frozen as a round shell, which leaves out their own gradient.", "By Löwdin's projections, V1's d orbitals hold 3.27 electrons, and dxy + dx²−y² − (dxz + dyz)/2 − dz² is −0.01, with z along the axis of Vzz; V2's d orbitals hold 3.27 electrons, and dxy + dx²−y² − (dxz + dyz)/2 − dz² is −0.01, with z along the axis of Vzz. These counts move charge from anions to cations, so they compare only between sites with like neighbours, and to about 0.03 electron. A positive imbalance makes Vzz more positive, but uneven p orbitals, which aren't counted, often outweigh it."]}, "run_times": {"this_property": ["Our DFT code, r²SCAN single point with electric field gradients (12 atoms, 256 k-points): 7 s on 4 vCPUs (AMD EPYC).", "Our DFT code, r²SCAN single point (12 atoms, 256 k-points): 9 s on 4 vCPUs (AMD EPYC).", "Together these used 64 vCPU-seconds."]}}